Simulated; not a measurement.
{"formula": "CeCrP2N6", "space_group": "C2/c", "property": "band gap", "method": {"name": "HSE06, without phonons or spin–orbit coupling", "program": "dft", "known_error": "In our tests on 44 magnetic insulators of 3d metals, HSE06 missed the measured gap, mostly an edge of absorption, by 0.7 eV on average, and was usually too wide."}, "notes": ["The least direct gap is taken within one spin.", "HSE06's band edges were sought on its k-mesh, at points where the ground state's bands lie at or near their edges, and where its own levels pointed to a narrower gap. So a place that symmetry doesn't fix is usually taken from those bands, and is only rough.", "HSE06 can open a false gap in a magnetic chalcogenide, pnictide or intermetallic compound of V, Cr, Fe, Co or Ni that is really a metal, or make a real gap far too wide: in one of our tests three times the measured one.", "Coordinates of k are in the reciprocal axes of the conventional cell.", "The remaining notes are on the crystal's structure and ground state.", "r²SCAN leaves the 4f electron of trivalent Ce at the Fermi level, which can make an insulator a metal. A partly filled 4f shell has several states in r²SCAN, and a calculation can end in one that is up to 0.1 eV per atom above the lowest.", "r²SCAN can give a metal moments that are too large, or that the real one lacks, and can choose the wrong order."], "values": {"band_gap_eV": 0.57, "gap_type": "indirect", "valence_top_at": "zone-boundary point k = (0.5, 0.5, 0)", "conduction_bottom_at": "near k = (0, 0.53, 0)", "least_direct_gap_eV": 0.62, "least_direct_gap_at": "near k = (0, 0.4, 0)"}, "structure": {"cell": {"a": 9.586, "b": 8.792, "c": 5.245, "beta": 106.21}, "sites": [["Ce", "4e", 0, 0.1956, 0.25], ["Cr", "4e", 0, 0.5938, 0.25], ["P", "8f", 0.2116, 0.0897, 0.7784], ["N", "8f", 0.1115, 0.4205, 0.131], ["N", "8f", 0.1376, 0.2521, 0.6862], ["N", "8f", 0.1469, 0.0183, 0.011]], "relaxed_in": "r²SCAN", "starting_structure": "a calculated one from the Alexandria database"}, "ground_state": {"method": "r²SCAN", "program": "dft", "energy_above_hull_meV_per_atom": 79, "band_gap_eV": 0.0, "magnetic_order": "ferromagnetic"}, "notes_on_the_results": {"notes": ["Both edges belong to the majority spin.", "The structure was relaxed as a metal's, since r²SCAN leaves it no gap."]}, "run_times": {"this_property": ["HSE06 single point with band energies, 4 runs (20 atoms, 75 k-points, spin-polarised): from 16 min (bands at 9 k-points) to 53 min (bands at 16 k-points) on 16 vCPUs (Intel Xeon), summing to 1.8 h.", "PBEsol+U single point, 6 runs (20 atoms, 12 k-points, spin-polarised): 8 to 27 s each on 4 vCPUs, summing to 83 s.", "PBEsol+U search for the lowest filling of the orbitals (20 atoms, 12 k-points, spin-polarised, light settings): 20 s on 4 vCPUs (Intel Xeon).", "Together these used 28 vCPU-hours."]}}